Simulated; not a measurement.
{"formula": "Ca5Sn2P6", "space_group": "Pbam", "property": "Mössbauer parameters", "of": {"nucleus": "119Sn"}, "method": {"name": "r²SCAN", "program": "dft", "known_error": "In our tests its isomer shifts missed 27 measured ones by 0.12 mm/s on average, and its splittings were typically a quarter off, and too large for tin(II)."}, "notes": ["The parameters are for atoms at rest. Velocities are for the γ ray of 23.87 keV. The splitting has the sign of eQVzz, for the excited level's tabulated quadrupole moment Q of −132 mb (Stone, IAEA, INDC(NDS)-0833, 2021).", "The isomer shift is against CaSnO₃ or SnO₂, from the density at the nucleus by a straight line that is fitted to the measured shifts of 27 sites. How well it ranks similar crystals hasn't been tested.", "Spin–orbit coupling is left out, which can move the gradients at and beside Sn. In our tests it moved some heavy elements' by next to nothing, and Bi's in Bi₂Se₃ by over half."], "values": {"sites": {"Sn": {"isomer_shift_mm_per_s": 1.5, "quadrupole_splitting_mm_per_s": 0.35, "Vzz_1e21_V_per_m2": -3.87, "asymmetry": 0.72, "Vzz_axis": "at 26° to its shortest bond (to P)"}}}, "structure": {"cell": {"a": 11.554, "b": 13.368, "c": 4.018}, "sites": [["Ca", "2a", 0, 0, 0], ["Ca", "4g", 0.1196, 0.2385, 0], ["Ca", "4g", 0.125, 0.57, 0], ["Sn", "4h", 0.2162, 0.8946, 0.5], ["P", "4g", 0.1305, 0.803, 0], ["P", "4h", 0.0694, 0.3871, 0.5], ["P", "4h", 0.1699, 0.0786, 0.5]], "relaxed_in": "r²SCAN", "starting_structure": "a calculated one from the Open Quantum Materials Database"}, "ground_state": {"method": "r²SCAN", "program": "dft", "energy_above_hull_meV_per_atom": 2, "magnetic_order": "none"}, "notes_on_the_results": {"notes": ["By Löwdin's projections, Sn's valence shell holds 1.19 s and 2.34 p electrons, of which the p orbital along the axis of Vzz holds 0.80 electrons, and the two across it 0.77 each on average. These counts move charge from anions to cations, so they compare only between sites with like neighbours, and to about 0.03 electron. In our tests an imbalance of under 0.2 electron followed the gradient poorly. In a few test crystals an s electron was worth about +3.6 mm/s of shift, and a p electron −0.4.", "The remaining notes are on the crystal's structure and ground state.", "At its size, the gap in r²SCAN is typically 20 to 40% too narrow, by our tests, and can be under half the real one."]}, "run_times": {"this_property": ["r²SCAN single point with electric field gradients (26 atoms, 72 k-points): 12 s on 16 vCPUs (AMD EPYC).", "r²SCAN single point (26 atoms, 72 k-points): 19 s on 16 vCPUs (AMD EPYC).", "Together these used 8.3 vCPU-minutes."]}}